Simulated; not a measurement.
{"formula": "CuSCN", "space_group": "Pbca", "property": "relaxed structure and ground state", "method": {"name": "vdW-DF3-opt2", "program": "VASP 6.6.1", "in_general": "The crystal is relaxed with density functional theory in VASP, a plane-wave PAW code, using vdW-DF3-opt2, a nonlocal van der Waals functional, with spin. DFT starts from a learned potential's guess (PET-MAD or PET-OMat) where that lies near the starting structure, and from the starting structure too where the guess goes far. A few collinear magnetic orders are tried wherever a moment survives, and the relaxation keeps the starting symmetry unless such an order lowers it. All this is at 0 K, for perfectly ordered crystals, without zero-point energy, spin–orbit coupling or a Hubbard U. VASP gives the energies, forces and stresses, and our own optimiser moves the atoms and the cell, with the stress corrected for the finite cutoff."}, "values": {"volume_Å3_per_atom": 16.1, "density_g_per_cm3": 3.14, "formation_energy_eV_per_atom": 0.152, "band_gap_eV": 2.3, "least_direct_gap_eV": 2.3, "magnetic_order": "none"}, "structure": {"cell": {"a": 6.566, "b": 11.004, "c": 7.129}, "sites": [["Cu", "8c", 0.134, 0.1829, 0.153], ["C", "8c", 0.139, 0.578, 0.7949], ["N", "8c", 0.1161, 0.0195, 0.232], ["S", "8c", 0.1761, 0.717, 0.8818]], "relaxed_in": "vdW-DF3-opt2", "starting_structure": "a calculated one from the Materials Project", "before_relaxation": {"space_group": "Pbca", "cell": {"a": 6.659, "b": 11.005, "c": 7.223}, "sites": [["Cu", "8c", 0.1363, 0.1841, 0.1561], ["C", "8c", 0.1397, 0.5782, 0.7954], ["N", "8c", 0.118, 0.0194, 0.2319], ["S", "8c", 0.1738, 0.7165, 0.8825]]}}, "notes_on_the_results": {"notes": ["Relaxed CuSCN: space group Pbca, 32 atoms in the primitive cell, 16.10 Å³ per atom, 3.14 g/cm³", "Neighbours: Cu has 1 N at 1.89 Å and 3 S at 2.33 Å [CuNS₃ tetrahedron, angles 103 to 116°]. C has 1 N at 1.17 Å and 1 S at 1.67 Å (N–C–S 179°). N has 1 C at 1.17 Å and 1 Cu at 1.89 Å (C–N–Cu 168°). S has 1 C at 1.67 Å and 3 Cu at 2.33 Å. The shortest Cu–Cu distance is 3.56 Å.", "Formation energy: 0.152 eV per atom, from fcc Cu (space group Fm-3m), graphite (space group P6_3/mmc), N₂ molecules and orthorhombic S₈ (space group Fddd).", "Magnetism: no moments survive from a start with parallel spins.", "Band gap (vdW-DF3-opt2): 2.30 eV, direct, at Γ."]}, "run_times": {"this_calculation": ["The learned potential PET-MAD, first guess at the structure, which DFT may not use (32 atoms): 11 s on 4 vCPUs (Intel Xeon).", "VASP, vdW-DF3-opt2 single point, 2 runs (32 atoms): 1.8 min (12 k-points, spin-polarised, light settings) and 2.9 min (36 k-points) on 32 vCPUs.", "The learned potential PET-OMat, finite-difference Hessian to precondition DFT's relaxation (32 atoms): 10 s on 4 vCPUs (Intel Xeon).", "VASP, vdW-DF3-opt2 relaxation (32 atoms, 12 k-points, 5 steps): 6.5 min on 32 vCPUs (Intel Xeon).", "VASP, vdW-DF3-opt2 single point with band energies (32 atoms, 18 k-points, bands at 55 k-points): 6.3 min on 32 vCPUs (AMD EPYC).", "Together these used 9.4 vCPU-hours."]}}